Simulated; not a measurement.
{"formula": "CaPtF5", "space_group": "C2/c", "property": "infrared spectrum", "method": {"name": "r²SCAN, from the harmonic vibrations at Γ and the Born charges, with those charges from Berry phases, and with the electronic permittivity in HSE06", "program": "dft", "known_error": "In our tests of r²SCAN on 200 measured infrared and Raman lines of 41 crystals, half of the frequencies were within 1.6% and nine in ten within 7%, soft ones worst, but no intensity was compared with a measurement; none of those tests was on a magnet."}, "notes": ["In our tests HSE06's electronic permittivity was 5% below the measured one in MnO, and 7 to 25% below PBEsol+U's in four oxides.", "By symmetry, the optical modes are 8Ag + 10Bg, seen in Raman spectra alone; and 10Au + 11Bu, seen in infrared spectra alone.", "Only a few kinds of bond are examined in naming a mode's motion, so it may also stretch others.", "The lines are at their harmonic, transverse frequencies. Stability away from Γ wasn't calculated. Intensities are areas, averaged over directions and for a mole of the formula as it's written. A relative one has the largest as 100, and is null where symmetry forbids the line. Brackets give the direction of the field that is absorbed. Only the main shares of the kinetic energy are given.", "The values leave out spin–orbit coupling.", "The remaining notes are on the crystal's structure and ground state.", "With spin–orbit coupling a gap in r²SCAN is usually too narrow, so it needn't be nearer the real one than the gap without.", "The magnetic orders were compared without spin–orbit coupling, which is strong on Pt, and can change which is lowest.", "r²SCAN can choose the wrong magnetic order, or give one to a crystal that really has none."], "caution": "Some of these results are doubtful; see the notes after them.", "structure": {"cell": {"a": 9.304, "b": 6.436, "c": 8.348, "beta": 116.82}, "sites": [["Ca", "4e", 0, 0.4642, 0.25], ["Pt", "4a", 0, 0, 0], ["F", "4e", 0, 0.1101, 0.25], ["F", "8f", 0.0039, 0.3063, 0.971], ["F", "8f", 0.2362, 0.0074, 0.62]], "relaxed_in": "r²SCAN", "starting_structure": "a guess, made by putting other elements into another crystal's structure, and relaxing or resizing it with learned potentials"}, "values": {"infrared_active_lines": 21, "strongest_line_cm-1": 558, "its_intensity_km_per_mol": 638, "total_intensity_km_per_mol": 2041, "highest_polar_longitudinal_frequency_cm-1": 668, "lines": [{"frequency_cm-1": 17, "symmetry": "Bg", "relative_intensity": null, "raman_active": true, "kinetic_energy": "F 100%"}, {"frequency_cm-1": 39, "symmetry": "Bg", "relative_intensity": null, "raman_active": true, "kinetic_energy": "F 100%"}, {"frequency_cm-1": 49, "symmetry": "Ag", "relative_intensity": null, "raman_active": true, "kinetic_energy": "F 100%"}, {"frequency_cm-1": 66, "symmetry": "Bu (⊥ b)", "relative_intensity": 0, "raman_active": false, "kinetic_energy": "Pt 66%, F 32%"}, {"frequency_cm-1": 91, "symmetry": "Ag", "relative_intensity": null, "raman_active": true, "kinetic_energy": "F 100%"}, {"frequency_cm-1": 104, "symmetry": "Au (∥ b)", "relative_intensity": 0, "raman_active": false, "kinetic_energy": "Pt 65%, F 32%"}, {"frequency_cm-1": 125, "symmetry": "Au (∥ b)", "relative_intensity": 0, "raman_active": false, "kinetic_energy": "Pt 68%, F 29%"}, {"frequency_cm-1": 126, "symmetry": "Bu (⊥ b)", "relative_intensity": 14, "raman_active": false, "kinetic_energy": "Ca 79%"}, {"frequency_cm-1": 128, "symmetry": "Bg", "relative_intensity": null, "raman_active": true, "kinetic_energy": "F 81%, Ca 19%"}, {"frequency_cm-1": 145, "symmetry": "Bg", "relative_intensity": null, "raman_active": true, "kinetic_energy": "F 89%"}, {"frequency_cm-1": 152, "symmetry": "Ag", "relative_intensity": null, "raman_active": true, "kinetic_energy": "Ca 58%, F 42%"}, {"frequency_cm-1": 156, "symmetry": "Au (∥ b)", "relative_intensity": 4, "raman_active": false, "kinetic_energy": "F 63%, Ca 28%"}, {"frequency_cm-1": 166, "symmetry": "Bu (⊥ b)", "relative_intensity": 1, "raman_active": false, "kinetic_energy": "F 96%"}, {"frequency_cm-1": 169, "symmetry": "Ag", "relative_intensity": null, "raman_active": true, "kinetic_energy": "F 99%"}, {"frequency_cm-1": 186, "symmetry": "Ag", "relative_intensity": null, "raman_active": true, "kinetic_energy": "F 86%"}, {"frequency_cm-1": 196, "symmetry": "Bg", "relative_intensity": null, "raman_active": true, "kinetic_energy": "F 100%"}, {"frequency_cm-1": 205, "symmetry": "Bu (⊥ b)", "relative_intensity": 0, "raman_active": false, "kinetic_energy": "F 85%"}, {"frequency_cm-1": 209, "symmetry": "Au (∥ b)", "relative_intensity": 2, "raman_active": false, "kinetic_energy": "F 87%"}, {"frequency_cm-1": 217, "symmetry": "Au (∥ b)", "relative_intensity": 1, "raman_active": false, "kinetic_energy": "F 79%, Pt 21%"}, {"frequency_cm-1": 219, "symmetry": "Bu (⊥ b)", "relative_intensity": 2, "raman_active": false, "kinetic_energy": "F 88%"}, {"frequency_cm-1": 230, "symmetry": "Bg", "relative_intensity": null, "raman_active": true, "kinetic_energy": "Ca 76%, F 24%"}, {"frequency_cm-1": 241, "symmetry": "Bu (⊥ b)", "relative_intensity": 5, "raman_active": false, "kinetic_energy": "F 89%"}, {"frequency_cm-1": 246, "symmetry": "Au (∥ b)", "relative_intensity": 0, "raman_active": false, "kinetic_energy": "F 86%"}, {"frequency_cm-1": 253, "symmetry": "Bg", "relative_intensity": null, "raman_active": true, "kinetic_energy": "Ca 88%"}, {"frequency_cm-1": 265, "symmetry": "Bu (⊥ b)", "relative_intensity": 23, "raman_active": false, "kinetic_energy": "F 78%, Pt 16%"}, {"frequency_cm-1": 270, "symmetry": "Au (∥ b)", "relative_intensity": 30, "raman_active": false, "kinetic_energy": "Ca 53%, F 43%"}, {"frequency_cm-1": 272, "symmetry": "Bu (⊥ b)", "relative_intensity": 16, "raman_active": false, "kinetic_energy": "Ca 77%, Pt 20%"}, {"frequency_cm-1": 300, "symmetry": "Bg", "relative_intensity": null, "raman_active": true, "kinetic_energy": "F 99%", "motion": "stretches Pt–F"}, {"frequency_cm-1": 300, "symmetry": "Ag", "relative_intensity": null, "raman_active": true, "kinetic_energy": "F 74%, Ca 26%"}, {"frequency_cm-1": 307, "symmetry": "Au (∥ b)", "relative_intensity": 6, "raman_active": false, "kinetic_energy": "F 80%, Pt 20%"}, {"frequency_cm-1": 404, "symmetry": "Bu (⊥ b)", "relative_intensity": 55, "raman_active": false, "kinetic_energy": "F 93%", "motion": "stretches Pt–F"}, {"frequency_cm-1": 493, "symmetry": "Au (∥ b)", "relative_intensity": 57, "raman_active": false, "kinetic_energy": "F 83%, Pt 17%", "motion": "stretches Pt–F"}, {"frequency_cm-1": 494, "symmetry": "Bu (⊥ b)", "relative_intensity": 1, "raman_active": false, "kinetic_energy": "F 83%, Pt 17%", "motion": "stretches Pt–F"}, {"frequency_cm-1": 506, "symmetry": "Ag", "relative_intensity": null, "raman_active": true, "kinetic_energy": "F 100%", "motion": "stretches Pt–F"}, {"frequency_cm-1": 509, "symmetry": "Bg", "relative_intensity": null, "raman_active": true, "kinetic_energy": "F 99%", "motion": "stretches Pt–F"}, {"frequency_cm-1": 558, "symmetry": "Bu (⊥ b)", "relative_intensity": 100, "raman_active": false, "kinetic_energy": "F 85%", "motion": "stretches Pt–F"}, {"frequency_cm-1": 586, "symmetry": "Au (∥ b)", "relative_intensity": 1, "raman_active": false, "kinetic_energy": "F 88%", "motion": "stretches Pt–F"}, {"frequency_cm-1": 589, "symmetry": "Bg", "relative_intensity": null, "raman_active": true, "kinetic_energy": "F 96%", "motion": "stretches Pt–F"}, {"frequency_cm-1": 607, "symmetry": "Ag", "relative_intensity": null, "raman_active": true, "kinetic_energy": "F 100%", "motion": "stretches Pt–F"}]}, "ground_state": {"method": "r²SCAN", "program": "dft", "energy_above_hull_meV_per_atom": 106, "magnetic_order": "antiferromagnetic"}, "notes_on_the_results": {"notes": ["The Born charges, as means over directions and each element's atoms, are 2.63 for Ca, 2.88 for Pt and −1.10 for F. A line's dipole needn't follow from the mean Born charges, since their principal values run from −2.52 to −0.40 for F.", "The lowest vibration at Γ, at 17 cm⁻¹, is too near zero to tell whether the crystal would distort.", "The remaining notes are on the crystal's structure and ground state.", "Without a U, the gap in r²SCAN of a compound with moments on an open d shell can be several times too narrow."]}, "run_times": {"this_property": ["r²SCAN finite-difference Γ-point phonons with their ground state (14 atoms, 96 k-points, spin-polarised): 7.2 min on 16 vCPUs (Intel Xeon).", "r²SCAN single point with Berry-phase polarisation, 22 runs (14 atoms, 7×7×7 k-mesh, spin-polarised): 25 to 77 s each on 16 vCPUs, summing to 19 min.", "HSE06 single point (14 atoms, 45 k-points, spin-polarised): 37 s on 16 vCPUs (Intel Xeon).", "HSE06 DFPT permittivity and Born charges with their ground state (14 atoms, 45 k-points, further k-points of its own for the field's response, spin-polarised): 6.9 min on 32 vCPUs (AMD EPYC).", "Together these used 11 vCPU-hours."]}}